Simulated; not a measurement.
{"formula": "NaAlCrF6", "space_group": "Imma", "property": "refractive index and optical absorption", "method": {"name": "r²SCAN+U by independent particles, moved to HSE06's gap, without excitons, local fields, phonons or spin–orbit coupling", "program": "dft", "known_error": "We have no test on magnets, and in our tests on 54 other crystals with direct gaps over 1.2 eV, it missed the refractive index measured below the gap by 3% on average."}, "notes": ["In a magnet one shift for all transitions is crude, and those within an ion's own shell, which colour many such crystals, are missing.", "The onsets share the error of HSE06's gap. In our tests on 44 magnetic insulators of 3d metals, HSE06 missed the measured gap, mostly an edge of absorption, by 0.7 eV on average, and was usually too wide.", "The remaining notes are on the crystal's structure and ground state.", "In our tests on five chlorides and bromides, the gap in r²SCAN with a U was up to 1.5 eV too narrow. We have tested no fluoride, whose gap may be several eV too narrow.", "r²SCAN+U can choose the wrong magnetic order, or give one to a crystal that really has none."], "caution": "Some of these results are doubtful; see the notes after them.", "structure": {"cell": {"a": 6.903, "b": 6.735, "c": 9.8}, "sites": [["Na", "4e", 0, 0.25, 0.5543], ["Cr", "4a", 0, 0, 0], ["Al", "4c", 0.25, 0.25, 0.25], ["F", "4e", 0, 0.25, 0.2046], ["F", "4e", 0, 0.25, 0.9025], ["F", "16j", 0.2834, 0.0643, 0.1208]], "relaxed_in": "r²SCAN+U (U = 1 eV on Cr)", "starting_structure": "a guess, made by putting other elements into a known structure and scaling its cell"}, "values": {"refractive_index_at_long_wavelengths": 1.4, "electronic_permittivity": 1.95, "refractive_index_at_589_nm": 1.4, "refractive_index_at_589_nm_by_polarisation": {"along a": 1.39, "along b": 1.42, "along c": 1.39}, "birefringence_at_long_wavelengths": 0.029, "birefringence_at_589_nm": 0.033, "abbe_number": 76, "onset_of_direct_absorption_at_1_per_μm_eV": 5.07, "onset_above_band_gap_eV": 1.15, "onset_of_direct_absorption_at_10_per_μm_eV": 5.23, "direct_absorption_at_589_nm_per_μm": 0, "efficiency_of_an_ideal_solar_cell_0.5_μm_thick_by_direct_absorption_percent": 0.0}, "ground_state": {"method": "r²SCAN+U", "program": "dft", "energy_above_hull_meV_per_atom": 89, "magnetic_order": "ferromagnetic", "kind_of_order_is_decided_in_this_method": false}, "notes_on_the_results": {"notes": ["Every transition is moved up by 1.79 eV, which makes the least direct gap 3.93 eV, as in HSE06. That is also its band gap, to within 0.02 eV.", "The transition across r²SCAN+U's least direct gap, at Γ, is forbidden or nearly so: its Kane energy 2|p|²/m is under 0.01 eV. No transition at that point up to 3.0 eV higher has a mean Kane energy of 1 eV.", "Direct absorption that is under 1 per μm, but can still matter in a thick piece, begins at the least direct gap of 3.93 eV.", "Some polarisation reaches 1 per μm at 4.73 eV, but from 5.72 to 7.94 eV none does, and only at 8.29 eV do they all. By axis, it is first reached at 8.17 eV along a, 4.73 eV along b and 7.95 eV along c. In between, the strongest absorption falls back to 0.17 per μm, at 5.76 eV.", "Up to 11 eV, the mean ε₂, smoothed by 0.1 eV, has a peak of 0.42 at 5.3 eV.", "A weaker band lies below the main absorption, and the onset at 1 per μm may be either's.", "The remaining notes are on the crystal's structure and ground state.", "The crystal's relaxation moved far from the starting structure.", "The lowest calculated mixture of competing phases rests on the fitted energy of Cr, with which that metal's compounds are usually off by 0.1 eV for each of its atoms, and seldom by over 0.3. Alloys and other metal-rich compounds of Cr are left out in r²SCAN+U, and one of them might lower the mixture.", "The magnetic order is undecided, since the lowest states are too close to rank with confidence.", "The gap depends on the order: in r²SCAN+U and on the same k-points, another state, with opposed spins and no net moment, has a gap that is 0.13 eV wider."]}, "run_times": {"this_property": ["HSE06 single point with band energies (18 atoms, 3×3×3 k-mesh, bands at 5 k-points, spin-polarised): 39 s on 16 vCPUs (Intel Xeon).", "r²SCAN+U single point with independent-particle optics (18 atoms, 6×6×6 k-mesh, 133 bands, k·p interpolation between the k-points, spin-polarised): 77 s on 16 vCPUs (Intel Xeon).", "r²SCAN+U single point with independent-particle optics (18 atoms, 6×6×6 k-mesh, 1 k-point for the optics, 36 empty bands, spin-polarised): 61 s on 16 vCPUs (Intel Xeon).", "Together these used 47 vCPU-minutes."]}}